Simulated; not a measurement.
{"formula": "Cd2Sn2SbP3", "space_group": "C2", "property": "point defect", "of": {"defect": "O on Sb's site"}, "method": {"name": "HSE06 supercell at one k-point, with the atoms held where r²SCAN+rVV10 left them after a search in PBEsol, and corrected for its size", "program": "VASP 6.6.1, with our DFT code for the band gap and the permittivities, and pydefect 0.10.1 for the correction"}, "notes": ["Only the nearest neighbours are listed, so longer bonds may be left out."], "caution": "Some of these results are doubtful; see the notes after them.", "values": {"host_band_gap_eV": 0.8, "stable_charges": [1, -1], "further_charges_may_be_stable": true, "transition_levels": [{"charges": "+1/-1", "above_valence_band_eV": 0.76, "below_conduction_band_eV": 0.04}]}, "structure": {"cell": {"a": 13.273, "b": 6.029, "c": 6.097, "beta": 116.65}, "sites": [["Cd", "4c", 0.1358, 0, 0.8632], ["Sn", "4c", 0.1286, 0.5332, 0.3909], ["Sb", "2a", 0, 0.2603, 0], ["P", "2b", 0, 0.7672, 0.5], ["P", "4c", 0.2505, 0.2739, 0.7393]], "relaxed_in": "r²SCAN+rVV10", "starting_structure": "a calculated one from the Open Quantum Materials Database"}, "ground_state": {"method": "r²SCAN+rVV10", "program": "our DFT code", "energy_above_hull_meV_per_atom": 25, "magnetic_order": "none"}, "notes_on_the_results": {"notes": ["Charges from +1 to −3 were calculated, in a supercell of 48 atoms whose images lie 11.3 Å apart. There, at one mean-value k-point, away from Γ, VASP relaxed 18 defect structures with PBEsol, and then, with r²SCAN+rVV10, the best at each charge that the defect held. A relaxation stops, often at its first step in the second functional, once it is predicted to gain under 4 meV more in the first or 8 meV in the second, and that gain is counted. One that runs out of steps may have up to 50 meV left. The size correction (after Kumagai and Oba) uses a static permittivity of 13.3 to 14.7 by axis, from our DFT code's perturbation theory with r²SCAN. That functional gives this crystal a direct gap of only 0.48 eV, so the permittivity is a rough one, from a coarse k-mesh that avoids the points of high symmetry.", "VASP then ran HSE06 on three of the defect's structures and on the perfect cell, with the atoms held. Those are the states that were stable in r²SCAN or might become so, and the hybrid hasn't tested any other charge. The valence-band top is the perfect cell's highest level, moved by r²SCAN's step from its k-point to the true top, and the gap of 0.8 eV is HSE06's by our DFT code. These values leave out spin–orbit coupling, which narrows the ground state's gap by 0.05 eV.", "As the Fermi level rises through the gap, the defect's charge goes from +1 to −1. (+1/−1) lies 0.76 eV above the valence-band top and 0.04 eV below the conduction-band bottom. It takes more than one electron at once, but there the charge 0 lies 0.04 eV higher by a hydrogen-like estimate, so near that a negative U isn't shown.", "Counting from the valence-band top, the study from r²SCAN+rVV10's energies, in the same gap, has (+1/−1) at 0.60 eV.", "At a charge of +1, it has 2 Sn at 2.05 Å, where Sb had 2 Sn at 2.77 Å and 2 Cd at 2.78 Å (of which 2 Cd are now 3.33 to 3.44 Å away), and lies 0.8 Å off the site. At a charge of −1, it has 2 Sn at 2.01 to 2.83 Å and 2 Cd at 2.33 Å, where Sb had 2 Sn at 2.77 Å and 2 Cd at 2.78 Å, and lies 0.7 Å off the site.", "The level (+1/−1) lies so near the conduction-band bottom that the charge −1 may not be stable.", "The remaining notes are on the crystal's structure and ground state.", "In r²SCAN+rVV10, a gap as narrow as this crystal's is often half the real one, or less."], "on_the_method": {"known_error": "Twenty donors' levels were 0.13 eV from measured ones on average, but the eight deeper than 0.1 eV were 0.3 off and the worst 1.2."}}, "run_times": {"this_property": ["Our DFT code, r²SCAN single point, 2 runs (8 atoms): 21 s (50 k-points) and 29 s (200 k-points) on 4 vCPUs.", "Our DFT code, r²SCAN single point with band energies, 2 runs (8 atoms, 120 k-points): 11 s (bands at 5 k-points) and 71 s (bands at 180 k-points) on 4 vCPUs.", "Our DFT code, HSE06 single point with band energies (8 atoms, 75 k-points, bands at 1 k-point): 83 s on 16 vCPUs (AMD EPYC).", "Our DFT code, r²SCAN single point with band energies (8 atoms, 5×5×5 k-mesh, bands at 4 k-points): 10 s on 4 vCPUs (AMD EPYC 9R45).", "Our DFT code, r²SCAN DFPT permittivity and Born charges with their ground state (8 atoms, 48 k-points): 8.2 min on 4 vCPUs (Intel Xeon Platinum 8488C).", "Our DFT code, r²SCAN DFPT Γ-point phonons with their ground state (8 atoms, 48 k-points): 40 min on 4 vCPUs (Intel Xeon 6975P-C).", "pydefect, finite-size charge corrections, 21 runs: 2 to 3 s each on 4 vCPUs (AMD EPYC), summing to 44 s.", "Its runs, timed or not, include those on the perfect crystal, and the semilocal search for the defect's structures."]}}